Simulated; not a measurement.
{"formula": "SmRh2Sn4", "space_group": "Pnma", "property": "plasma frequency and Fermi velocity", "method": {"name": "r²SCAN", "program": "Our DFT code and BoltzTraP2 26.3.1", "known_error": "In our tests on 28 metals, its plasma frequencies missed the measured ones by 13% in the median and were mostly too high, most of all in the magnets Fe and FeSn, at 1.7 and 2.6 times the measured."}, "notes": ["BoltzTraP2 interpolated the bands from 1140 irreducible k-points. The sums over the Fermi surface are at 300 K, without spin–orbit coupling. The plasma frequency is Drude's, unscreened. All electrons are taken to have one mean free path λ, which isn't calculated. Correlations that make electrons heavier are left out.", "The remaining notes are on the crystal's structure and ground state.", "Sm is calculated as trivalent, with its 4f electrons held in the core, so their moment and levels are left out. Its PAW file is pslibrary's, regenerated with an added f projector that was set by agreement with VASP.", "The ground state's values with spin–orbit coupling are our DFT code's without it, plus the changes that VASP finds in r²SCAN, since our DFT code can't add it with our PAW files that hold 4f electrons in the core."], "structure": {"cell": {"a": 18.411, "b": 4.454, "c": 7.225}, "sites": [["Sm", "4c", 0.1422, 0.25, 0.004], ["Rh", "4c", 0.213, 0.25, 0.5189], ["Rh", "4c", 0.4658, 0.25, 0.7519], ["Sn", "4c", 0.0668, 0.25, 0.4765], ["Sn", "4c", 0.3047, 0.25, 0.2257], ["Sn", "4c", 0.3184, 0.25, 0.8041], ["Sn", "4c", 0.4676, 0.25, 0.3702]], "relaxed_in": "r²SCAN", "starting_structure": "a calculated one from the Materials Project"}, "values": {"plasma_frequency_eV": 2.88, "rms_fermi_velocity_1e5_m_per_s": 4.78, "resistivity_times_mean_free_path_1e-16_ohm_m2": 31.2, "lowest_plasma_frequency_eV": 1.33, "highest_plasma_frequency_eV": 4.2, "resistivity_times_mean_free_path_along_best_axis_1e-16_ohm_m2": 15.9, "resistivity_times_mean_free_path_along_worst_axis_1e-16_ohm_m2": 104}, "ground_state": {"method": "r²SCAN", "program": "our DFT code", "energy_above_hull_meV_per_atom": 0, "magnetic_order_without_4f_moments": "none"}, "notes_on_the_results": {"notes": ["The plasma frequency is 4.20 eV along b, 2.33 along c and 1.33 along a, with a root mean square of 2.88. On their own k-mesh, these sums have 0.29 states per eV and atom at the Fermi level.", "The resistivity times λ is 15.9 × 10⁻¹⁶ Ω m² along b, 42.6 along c and 104 along a, with a harmonic mean of 31.2."]}, "run_times": {"this_property": ["Our DFT code, r²SCAN single point with band energies, 10 runs (28 atoms, 100 k-points): from 24 s (bands at 36 k-points) to 2.0 min (bands at 570 k-points) on 16 vCPUs, summing to 13 min.", "BoltzTraP2, band interpolation and Boltzmann transport, 5 runs (28 atoms, 12 bands): from 2 s (36 irreducible k-points) to 9 s (1,140 irreducible k-points) on 4 vCPUs, summing to 21 s.", "Together these used 3.6 vCPU-hours."]}}